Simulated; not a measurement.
{"formula": "Sr2MgAg3Bi4", "space_group": "P-4m2", "property": "relaxed structure and formation energy", "method": {"name": "r²SCAN+rVV10", "program": "dft"}, "notes": ["A learned potential took the relaxation's first steps, and DFT finished it. No distortion of lower symmetry was looked for, except any that an order of spins or orbitals brings, so the crystal may be unstable against one.", "The values with spin–orbit coupling rest on a further run, with no atom moved. All the others leave it out. In our tests on four compounds of Pb, formation energies lay 0.12 eV per atom below measured enthalpies on average without the coupling, and 0.03 below with it.", "The hull is built from a list of measured and predicted phases of these elements, in the same method. Most of those were relaxed by a learned potential and then loosely by DFT, which in a few left the potential's cell as it was.", "In our tests the cohesive energies of 22 transition metals missed by 0.4 eV per atom on average, and a compound carries its elements' errors in proportion.", "Without spin–orbit coupling, which lowers free atoms of Tl, Pb, Bi and Po, the cohesive energy is too high.", "The states at the Fermi level are averaged over about 0.1 eV.", "A label such as Ag1 counts that element's sites, in the structure's order.", "Our list of phases has no other structure of this formula, so none was compared."], "structure": {"cell": {"a": 4.819, "c": 12.242}, "sites": [["Sr", "2g", 0, 0.5, 0.2605], ["Mg", "1a", 0, 0, 0], ["Ag", "1b", 0.5, 0.5, 0], ["Ag", "2g", 0, 0.5, 0.6368], ["Bi", "1c", 0.5, 0.5, 0.5], ["Bi", "1d", 0, 0, 0.5], ["Bi", "2g", 0, 0.5, 0.8616]], "relaxed_in": "r²SCAN+rVV10", "before_relaxation": {"source": "a calculated one from the Alexandria database", "space_group": "P-4m2", "cell": {"a": 4.874, "c": 12.498}, "sites": [["Sr", "2g", 0, 0.5, 0.2582], ["Mg", "1a", 0, 0, 0], ["Ag", "1b", 0.5, 0.5, 0], ["Ag", "2g", 0, 0.5, 0.6379], ["Bi", "1c", 0.5, 0.5, 0.5], ["Bi", "1d", 0, 0, 0.5], ["Bi", "2g", 0, 0.5, 0.8614]]}}, "values": {"formation_energy_eV_per_atom": -0.444, "energy_above_hull_meV_per_atom": 71, "cohesive_energy_eV_per_atom": 2.98, "band_gap_eV": 0.0, "states_at_fermi_level_per_eV_per_atom": 0.13, "unenhanced_sommerfeld_coefficient_mJ_per_K2_per_mol_of_atoms": 0.31, "density_g_per_cm3": 7.94, "volume_Å3_per_atom": 28.43, "magnetic_order": "none", "formation_energy_with_spin_orbit_eV_per_atom": -0.415, "band_gap_with_spin_orbit_eV": 0.0, "states_at_fermi_level_with_spin_orbit_per_eV_per_atom": 0.15, "dimensions_of_bonding": 3, "is_polar": false, "nearest_neighbours_Å": {"Ag–Bi": 2.75, "Mg–Bi": 2.95, "Sr–Ag": 3.63}, "neighbours": {"Sr": "6 Ag (4 at 3.63 and 2 at 4.00 Å), 8 Bi (4 at 3.72 and 4 at 3.80 Å) and 2 Mg at 4.00 Å", "Mg": "4 Bi at 2.95 Å, 4 Ag at 3.41 Å and 4 Sr at 4.00 Å", "Ag1": "4 Bi at 2.95 Å, 4 Mg at 3.41 Å and 4 Sr at 4.00 Å", "Ag2": "5 Bi (1 at 2.75 and 4 at 2.93 Å) and 4 Sr at 3.63 Å", "Bi1 and Bi2": "4 Ag at 2.93 Å, 4 Bi at 3.41 Å and 4 Sr at 3.80 Å [distorted cuboctahedron]", "Bi3": "3 Ag (1 at 2.75 and 2 at 2.95 Å), 2 Mg at 2.95 Å and 4 Sr at 3.72 Å"}, "lowest_mixture_of_other_formulas": [{"formula": "SrBi2", "space_group": "P2_1/m", "share_of_atoms": 0.45, "formation_energy_eV_per_atom": -0.726, "structure_is_by_analogy": true}, {"formula": "Ag", "share_of_atoms": 0.3}, {"formula": "SrMg2Bi2", "space_group": "P-3m1", "share_of_atoms": 0.25, "formation_energy_eV_per_atom": -0.753, "structure_is_from": "the Materials Project"}], "energy_above_that_mixture_meV_per_atom": 71}, "notes_on_the_results": {"notes": ["The formation energy is relative to fcc Sr (ferromagnetic in r²SCAN+rVV10, unlike the real metal; the moments lower that metal by about 8 meV per Sr atom), hcp Mg, fcc Ag and rhombohedral Bi.", "No lower state came from starting with parallel spins."], "on_the_method": {"known_error": "On compounds with a large volume per atom in our tests, it missed measured formation enthalpies by 0.06 eV per atom and volumes by 1.7% on average. Its competing phases and elements may have used any of our builds. Put on one zero, their energies agreed within 0.13 meV per atom in nine of ten, but about one magnetic run in fifty ended in another state."}}, "run_times": {"relaxation_and_ground_state": ["The learned potential PET-MAD, first guess at the structure, which DFT may not use (10 atoms): 12 s on 4 vCPUs (AMD EPYC).", "r²SCAN+rVV10 single point, 5 runs (10 atoms): from 14 s (100 k-points, light settings) to 32 s (300 k-points) on 4 vCPUs (AMD EPYC), summing to 1.8 min.", "r²SCAN+rVV10 relaxation (10 atoms, 128 k-points, 5 steps): 13 s on 16 vCPUs (AMD EPYC).", "r²SCAN+rVV10 single point with band energies (10 atoms, 192 k-points, bands at 102 k-points): 18 s on 16 vCPUs (AMD EPYC).", "r²SCAN+rVV10 single point with density of states (10 atoms, 72 k-points, 576-point k-mesh for the density of states): 14 s on 16 vCPUs (AMD EPYC).", "r²SCAN+rVV10+SOC single point with density of states (10 atoms, 72 k-points, 576-point k-mesh for the density of states): 30 s on 16 vCPUs (AMD EPYC).", "Together these used 28 vCPU-minutes."]}}